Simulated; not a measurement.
{"formula": "Sc10As3Se3", "space_group": "P-62m", "property": "orbital make-up of the electronic states", "method": {"name": "r²SCAN, with Löwdin's projections of the states", "program": "our DFT code", "known_error": "In our tests on 61 crystals, our DFT code and VASP agreed within 0.05 eV on a centre and 1 point on a share nine times in ten, but another choice of orbitals often changes a share by 10 to 60% of itself, and typically moves a centre by 0.1 eV, or by 0.3 for an early metal's d and 0.7 for a metal's p."}, "notes": ["Our DFT code projects the states on free atoms' orbitals, made orthogonal by Löwdin's method, and our own script averages over energy, so counts and shares are approximate.", "A shell's centre is the mean energy of the middle 80% of its filled states, over all its element's atoms, and its marks are the means around their 10% and 90% points. Its count includes its share of the bonds, so a formally empty shell has one too.", "Energies are from the Fermi level, and states are counted down to −17 eV. A shell may have gaps between its marks, so its centre is a mean and needn't be a level. Weight in a distant band can pull a mark far out, and the centre too.", "Densities of states are of both spins, and are converged to about 5%, except beside narrow peaks and in dips. Those at the Fermi level are averaged over about 0.1 eV, so beside a steep edge they take in its tail.", "The rest of the states lies in shells that aren't named, such as most elements' outer s, or in no orbital, as between the atoms. Most metals' empty p shells aren't projected on, so their neighbours' counts and shares take in part of that weight.", "The d shell of Sc is wide enough to take in part of the neighbours' states, so its weight in the filled states and at the Fermi level can be too high.", "These states are calculated without spin–orbit coupling, which would split Se 4p."], "caution": "The crystal's structure or ground state is in some doubt; see the notes after the results.", "structure": {"cell": {"a": 8, "c": 5.571}, "sites": [["Sc", "3f", 0.2537, 0, 0], ["Sc", "3g", 0.7456, 0, 0.5], ["Sc", "4h", "1/3", "2/3", 0.249], ["As", "3f", 0.6178, 0, 0], ["Se", "3g", 0.3802, 0, 0.5]], "relaxed_in": "r²SCAN", "starting_structure": "a calculated one from the Alexandria database"}, "values": {"filled_shells": {"Sc 3d": {"electrons_per_atom": 2.1, "centre_eV": -1.95, "lower_mark_eV": -6.8, "upper_mark_eV": -0.3}, "As 4s": {"electrons_per_atom": 1.6, "centre_eV": -11.89, "lower_mark_eV": -12.1, "upper_mark_eV": -10.6}, "As 4p": {"electrons_per_atom": 4.0, "centre_eV": -3.79, "lower_mark_eV": -5.8, "upper_mark_eV": -2.9}, "Se 4p": {"electrons_per_atom": 4.6, "centre_eV": -5.48, "lower_mark_eV": -6.5, "upper_mark_eV": -3.5}}, "states_at_the_fermi_level_per_eV_per_atom": 0.47, "mean_states_per_eV_per_atom_in_ranges_from_the_fermi_level": {"−1.5 to 0 eV": 0.61, "−0.3 to 0 eV": 0.6, "0 to 0.3 eV": 0.41, "0 to 1.5 eV": 0.82}, "shares_at_the_fermi_level_percent": {"Sc 3d": 86, "As 4p": 2, "Se 4p": 2, "the rest": 10}, "states_at_the_fermi_level_per_eV_per_atom_of_its_element": {"Sc 3d": 0.65, "As 4s": 0.003, "As 4p": 0.055, "Se 4p": 0.05}}, "ground_state": {"method": "r²SCAN", "program": "our DFT code", "energy_above_hull_meV_per_atom": 105, "magnetic_order": "antiferromagnetic"}, "notes_on_the_results": {"notes": ["Within 1.5 eV of the Fermi level the density of states, per eV and atom and averaged over about 0.1 eV, is highest (1.34) at +0.70 eV. Within 1.5 eV of the Fermi level it is lowest (0.17) at the lower end of that range.", "The remaining notes are on the crystal's structure and ground state.", "DFT often gives a metal weak moments that the real one lacks, so this one's may not be real."]}, "run_times": {"this_property": ["Our DFT code, r²SCAN single point with density of states (32 atoms, 100 k-points, 600-point k-mesh for the density of states, spin-polarised): 3.8 min on 16 vCPUs (AMD EPYC)."]}}